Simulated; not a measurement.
{"property": "hyperfine couplings of a paramagnetic defect, as ESR and ENDOR would see them", "host": "4H-SiC", "formula": "SiC", "defect": "vanadium (V, which isn't a vacancy) on a site of Si", "symbol": "V_Si", "charge": 0, "spin_S": "1/2", "lies_on": "the quasi-cubic site of Si", "method": "Every coupling is calculated by DFT, and not measured, in the plane-wave PAW program VASP 6.6.1 (a patched build), with the tensors as in Szász, Hornos, Marsman and Gali (Phys. Rev. B 88, 075202). Each is under its method's name: the screened hybrid HSE06; DD-PBE0, an unscreened hybrid with a share of 1/ε∞ = 0.151 of exact exchange (with ε∞ from r²SCAN in our DFT code); the meta-GGA r²SCAN; or the GGA PBEsol. With less exact exchange a trapped carrier tends to spread further. The cell has 160 sites, on r²SCAN's lattice from our DFT code, with the Γ point alone, a cutoff of 400 eV and the PAW files C, Si_GW and V_pv. The starting structure and the spin came from an earlier search over sites, shapes and spins, in r²SCAN and HSE06 in our DFT code. HSE06 relaxed it at that spin, aiming at forces under 0.05 eV/Å. Each method was then made self-consistent at that one structure and spin, from HSE06's orbitals. To show the one k-point's error, which is probably smaller in the hybrids, PBEsol was also run on a 2×2×2 Monkhorst–Pack mesh. The contact term includes VASP's perturbative term for the core's polarisation at C and V, which VASP finds with a GGA's potential in every method. It leaves out the frozen core's polarisation at Si. The calculation is scalar-relativistic, with no spin–orbit coupling, and so has no g shift and no orbital term. It has no vibrations either. Nuclear spins, moments and abundances are from EasySpin's table, after Stone (IAEA INDC(NDS)-0658 and 0650). For V the quadrupole moment is from Stone's later table (INDC(NDS)-0833).", "lab_check": "For transition-metal guests' own nuclei, the method missed its check against 28 measured couplings: HSE06's median error in a coupling's size was 39%, with 8 within 30%. DD-PBE0's was 39%, r²SCAN's 51% and PBEsol's 48%. Even the 16 d³ and d⁵ ions of V to Fe, which have little orbital moment, were all too small in size in HSE06, by 30 to 57%. The 5 d⁷ and d⁸ ions of Co, Ni and Cu, whose orbital term is left out, were all too large, by 15 to 216%. For nuclei other than transition-metal guests' own, the method passed its check against 73 measured couplings of 45 centres: HSE06's median error in a coupling's size was 7%, with 65 within 30%. DD-PBE0's was 7%, r²SCAN's 10% and PBEsol's 19%. HSE06's median error in 16 measured quadrupole couplings' sizes was 8%, and 58 of 71 centres had the point group of their source's model. Signs weren't checked, and many of the measured values were read from abstracts or from others' tables. Another 8 measured centres have no finished calculation.", "known_error": "In tests in HSE06 on a few centres, the largest coupling of the atom with the most spin changed by up to 7% in a cell twice as large (5 centres, in SiC, AlN, Si₃N₄ and HfO₂), by up to 3% with a higher cutoff and finer grids (9 centres), and by under 1% when relaxed further (10). In the first two of those tests, weaker couplings changed by up to 11% and 6%. All of those were at the Γ point. For five more centres in smaller cells of InGaZnO₄, In₂O₃ and ZnO, three of them at a mean-value point, the higher cutoff and finer grids changed none by over 4%. In narrower gaps the spin reaches further, and the errors are larger: for Se⁺ in Si, in PBEsol, 512 sites on a mesh changed the nearest Si's coupling by about 20%, and a weaker one by over a factor of two. Each PAW file was tested on a few small radicals or free ions, against all-electron X2C in PySCF in the same functional, with the coupling's operator by our own code. Each isotope below has VASP's error in a for the worst test with s-like spin, and for the worst with pure p or d spin, whose a comes from polarisation alone, where there was such a test. Those errors are percentages of the all-electron HSE06 value, and a positive one lies on the side away from zero. With p or d spin, much of r²SCAN's and PBEsol's difference from HSE06 in a is this error in the core's treatment, so b and the atoms' spins compare the functionals more fairly. The field gradients weren't tested in that way. Quadrupole couplings of B, Zn, Ga, Ge and In may be somewhat off. Searching 61 defects again, with three times the random moves, found a lower state at 7 of their 183 stable charges (4%).", "definitions": "Couplings are for H = S·A·I, with the state's whole spin S, and include the sign of the isotope's magnetic moment. The isotropic part a is the contact term. The axial part b is half of the dipolar principal value of largest size, so an axial tensor has a + 2b along its axis and a − b across it. At g = 2, 28.0 MHz splits a line by 1 mT. Vzz is the electric field gradient's principal value of largest size, and η is |Vxx − Vyy|/|Vzz|. In the methods other than HSE06, b and Vzz are from the principal values whose axes lie nearest to HSE06's. An atom's spin is the net spin, in electrons, of all the space that is nearer to it than to any other atom, so a vacancy's is shared among its neighbours. The parts by angular momentum are those within its PAW sphere, which misses much of a diffuse orbital and can take in some of a neighbour's. Places are in Å from the defect's middle. They and the axes are in the Cartesian frame of the primitive cell below. A small v is a vacancy.", "notes": ["In PBEsol the spin has clearly less symmetry than the point group given, so the values there are means over unlike nuclei or directions.", "In PBEsol and PBEsol on the mesh a level is partly filled, or a filled one lies above an empty one, so there the state isn't a gapped ground state at this spin.", "Spin lies in the d shell of V. Except in high-spin d⁵ and octahedral d³, the missing orbital term can change its couplings by up to a factor of three, or even their sign."], "structure_in_HSE06": {"in_words": "One V lies on a 4-fold site of Si, with 4 C at 1.95 to 1.99 Å.", "atoms_as_element_x_y_z_spin": ["V 0.00 0.00 0.00 1.02", "C -0.01 1.86 -0.58 -0.02", "C 1.60 -0.96 -0.61 -0.02", "C -1.61 -0.95 -0.61 -0.02", "C 0.00 0.01 1.99 -0.01"]}, "spin_on_all_atoms_by_element": {"HSE06": {"C": -0.07, "Si": 0.06, "V": 1.02}, "DD-PBE0": {"C": -0.05, "Si": 0.07, "V": 0.98}, "r²SCAN": {"C": -0.05, "Si": 0.07, "V": 0.97}, "PBEsol": {"C": -0.01, "Si": 0.09, "V": 0.92}, "PBEsol on the mesh": {"C": -0.01, "Si": 0.09, "V": 0.92}}, "isotopes": {"⁵¹V": {"I": "7/2", "γ/2π_MHz/T": 11.213, "Q_barn": -0.052, "natural_abundance_percent": 99.75, "tests_on_radicals": {"with pure d spin": {"all_electron_a_in_HSE06_MHz": -278, "VASP's_error_percent": {"HSE06": 1, "PBEsol": 5}}}}, "²⁹Si": {"I": "1/2", "γ/2π_MHz/T": -8.465, "natural_abundance_percent": 4.6832, "tests_on_radicals": {"with s-like spin": {"all_electron_a_in_HSE06_MHz": -416, "VASP's_error_percent": {"HSE06": 1, "r²SCAN": -5, "PBEsol": 2}}, "with pure p spin": {"all_electron_a_in_HSE06_MHz": -145, "VASP's_error_percent": {"HSE06": 3, "r²SCAN": -15, "PBEsol": 8}}, "VASP's_error_in_b_in_HSE06_percent": -1}}, "¹³C": {"I": "1/2", "γ/2π_MHz/T": 10.708, "natural_abundance_percent": 1.07, "tests_on_radicals": {"with s-like spin": {"all_electron_a_in_HSE06_MHz": 288, "VASP's_error_percent": {"HSE06": 1, "r²SCAN": 9, "PBEsol": 5}}, "with pure p spin": {"all_electron_a_in_HSE06_MHz": 83.2, "VASP's_error_percent": {"HSE06": 5, "r²SCAN": 40, "PBEsol": 19}}, "VASP's_error_in_b_in_HSE06_percent": 3}}}, "about_the_shells": "No symmetry was imposed on the runs. The approximate point group has those of the crystal's operations that keep the nearby atoms within 0.07 Å (0.2 Å in a flexible network, if its bonds match), and the main spins and their couplings within 15%, in HSE06 or on a mesh if one was run. Spins and tensors are averaged over it, since the supercell and its k-point often have less symmetry than the defect. Where they split like nuclei by more than that, the group found is too low. A shell is the nuclei of one element that lie about as far from the defect's middle and whose principal values match within about 5% of the largest, by symmetry or by chance. Its values are their mean, and its place, neighbours and axis are those of one of them. Only the defect's own atoms, those with the most spin and the most strongly coupled are given, and none that lies nearly as close to the defect's image in the next cell. The values are for one frozen structure, whose spin can be gathered on fewer atoms than ESR finds. A real centre that hops or tunnels between like distortions shows their average, and one on another of the host's sites may differ.", "approximate_point_group": "Cs", "shells": [{"nucleus": "⁵¹V", "count": 1, "role": "the defect's own and the one with the most spin in HSE06", "place_Å": "0.00 0.00 0.00", "neighbours": "4 C at 1.95 to 1.99 Å", "spin_on_each_atom": {"HSE06": 1.018, "DD-PBE0": 0.981, "r²SCAN": 0.975, "PBEsol": 0.918, "PBEsol on the mesh": 0.921}, "spin_in_its_sphere_in_HSE06": {"s": 0.009, "d": 0.993}, "isotropic_a_MHz": {"HSE06": -63.0, "DD-PBE0": -61.4, "PBEsol": -55.9, "PBEsol on the mesh": -55.6}, "core's_part_of_a_in_HSE06_MHz": -251, "axial_b_MHz": {"HSE06": -92.1, "DD-PBE0": -89.7, "r²SCAN": -81.6}, "principal_values_in_HSE06_MHz": [-247, 29.8, 28.3], "axis_of_b_in_HSE06": "0.00 0.86 0.50", "quadrupole_coupling_eQVzz/h_MHz": {"HSE06": -8.87, "DD-PBE0": -8.56, "r²SCAN": -7.97, "PBEsol": -4.1, "PBEsol on the mesh": -4.13}, "η_in_HSE06": 0.24}, {"nucleus": "²⁹Si", "count": 2, "place_Å": "-1.56 -0.91 -2.48", "from_the_nearest_atom_with_the_most_spin_Å": 3.07, "neighbours": "4 C at 1.87 to 1.90 Å", "spin_on_each_atom": {"HSE06": 0.007, "DD-PBE0": 0.007, "r²SCAN": 0.008, "PBEsol": 0.007, "PBEsol on the mesh": 0.007}, "spin_in_its_sphere_in_HSE06": {"s": 0.003, "p": 0.004}, "isotropic_a_MHz": {"HSE06": -26.2, "DD-PBE0": -28.7, "r²SCAN": -32.2, "PBEsol": -30.2, "PBEsol on the mesh": -29.9}, "axial_b_MHz": {"HSE06": -1.64, "DD-PBE0": -1.64, "r²SCAN": -1.65, "PBEsol": -1.3, "PBEsol on the mesh": -1.32}, "principal_values_in_HSE06_MHz": [-29.5, -24.7, -24.3], "axis_of_b_in_HSE06": "0.17 0.10 0.98"}, {"nucleus": "²⁹Si", "count": 4, "place_Å": "1.54 0.88 2.58", "from_the_nearest_atom_with_the_most_spin_Å": 3.13, "neighbours": "4 C at 1.87 to 1.90 Å", "spin_on_each_atom": {"HSE06": 0.007, "DD-PBE0": 0.008, "r²SCAN": 0.009, "PBEsol": 0.008, "PBEsol on the mesh": 0.008}, "spin_in_its_sphere_in_HSE06": {"s": 0.003, "p": 0.004}, "isotropic_a_MHz": {"HSE06": -23.2, "DD-PBE0": -25.3, "r²SCAN": -28.9, "PBEsol": -26.8, "PBEsol on the mesh": -26.2}, "axial_b_MHz": {"HSE06": -1.6, "DD-PBE0": -1.65, "r²SCAN": -1.71, "PBEsol": -1.39, "PBEsol on the mesh": -1.38}, "principal_values_in_HSE06_MHz": [-26.4, -21.8, -21.5], "axis_of_b_in_HSE06": "0.72 0.54 0.43"}, {"nucleus": "²⁹Si", "count": 2, "place_Å": "1.55 2.68 0.06", "from_the_nearest_atom_with_the_most_spin_Å": 3.09, "neighbours": "4 C at 1.87 to 1.89 Å", "spin_on_each_atom": {"HSE06": 0.007, "DD-PBE0": 0.007, "r²SCAN": 0.008, "PBEsol": 0.008, "PBEsol on the mesh": 0.007}, "spin_in_its_sphere_in_HSE06": {"s": 0.003, "p": 0.004}, "isotropic_a_MHz": {"HSE06": -22.4, "DD-PBE0": -24.5, "r²SCAN": -28.3, "PBEsol": -27.6, "PBEsol on the mesh": -25.1}, "axial_b_MHz": {"HSE06": -1.44, "DD-PBE0": -1.49, "r²SCAN": -1.56, "PBEsol": -1.35, "PBEsol on the mesh": -1.33}, "principal_values_in_HSE06_MHz": [-25.3, -21.2, -20.7], "axis_of_b_in_HSE06": "0.73 0.56 0.39"}, {"nucleus": "¹³C", "count": 1, "place_Å": "0.00 0.01 1.99", "from_the_nearest_atom_with_the_most_spin_Å": 1.99, "neighbours": "3 Si at 1.87 to 1.88 Å and 1 V at 1.99 Å", "spin_on_each_atom": {"HSE06": -0.012, "DD-PBE0": -0.007, "r²SCAN": -0.007, "PBEsol": -0.002, "PBEsol on the mesh": -0.001}, "spin_in_its_sphere_in_HSE06": {"s": -0.003, "p": -0.017}, "isotropic_a_MHz": {"HSE06": -19.8, "DD-PBE0": -17.7, "r²SCAN": -16.5, "PBEsol": -15.9, "PBEsol on the mesh": -16.3}, "core's_part_of_a_in_HSE06_MHz": 3.09, "axial_b_MHz": {"HSE06": -0.9, "DD-PBE0": -1.0, "r²SCAN": -1.15, "PBEsol": -0.76, "PBEsol on the mesh": -0.74}, "principal_values_in_HSE06_MHz": [-21.6, -19.6, -18.1]}, {"nucleus": "¹³C", "count": 3, "place_Å": "-0.01 1.86 -0.58", "from_the_nearest_atom_with_the_most_spin_Å": 1.95, "neighbours": "3 Si at 1.86 to 1.89 Å and 1 V at 1.95 Å", "spin_on_each_atom": {"HSE06": -0.018, "DD-PBE0": -0.012, "r²SCAN": -0.012, "PBEsol": -0.004, "PBEsol on the mesh": -0.005}, "spin_in_its_sphere_in_HSE06": {"s": -0.003, "p": -0.02}, "isotropic_a_MHz": {"HSE06": -18.4, "DD-PBE0": -16.2, "r²SCAN": -15.7, "PBEsol": -14.3, "PBEsol on the mesh": -14.4}, "core's_part_of_a_in_HSE06_MHz": 3.76, "axial_b_MHz": {"HSE06": 0.98, "DD-PBE0": 0.84, "r²SCAN": 0.85, "PBEsol": 0.38, "PBEsol on the mesh": 0.38}, "principal_values_in_HSE06_MHz": [-20.1, -18.6, -16.4], "axis_of_b_in_HSE06": "0.00 -0.51 0.86"}, {"nucleus": "²⁹Si", "count": 2, "place_Å": "-3.09 -0.01 0.05", "from_the_nearest_atom_with_the_most_spin_Å": 3.09, "neighbours": "4 C at 1.87 to 1.89 Å", "spin_on_each_atom": {"HSE06": 0.0, "DD-PBE0": 0.0, "r²SCAN": 0.0, "PBEsol": 0.003, "PBEsol on the mesh": 0.003}, "spin_in_its_sphere_in_HSE06": {"d": -0.001}, "isotropic_a_MHz": {"HSE06": -1.85, "DD-PBE0": -1.66, "r²SCAN": -1.67, "PBEsol": -12.0, "PBEsol on the mesh": -9.88}, "axial_b_MHz": {"HSE06": -0.42, "DD-PBE0": -0.38, "r²SCAN": -0.4, "PBEsol": -0.49, "PBEsol on the mesh": -0.46}, "principal_values_in_HSE06_MHz": [-2.69, -1.73, -1.14], "axis_of_b_in_HSE06": "0.96 0.23 0.16"}, {"nucleus": "²⁹Si", "count": 1, "place_Å": "-0.01 -1.78 2.57", "from_the_nearest_atom_with_the_most_spin_Å": 3.13, "neighbours": "4 C at 1.88 to 1.90 Å", "spin_on_each_atom": {"HSE06": 0.0, "DD-PBE0": 0.0, "r²SCAN": -0.001, "PBEsol": 0.003, "PBEsol on the mesh": 0.003}, "spin_in_its_sphere_in_HSE06": {"p": -0.001, "d": -0.001}, "isotropic_a_MHz": {"HSE06": -1.18, "DD-PBE0": -0.99, "r²SCAN": -0.81, "PBEsol": -10.4, "PBEsol on the mesh": -9.86}, "axial_b_MHz": {"HSE06": -0.41, "DD-PBE0": -0.38, "r²SCAN": -0.39, "PBEsol": -0.45, "PBEsol on the mesh": -0.41}, "principal_values_in_HSE06_MHz": [-1.99, -1.07, -0.47], "axis_of_b_in_HSE06": "0.00 -0.29 0.96"}], "agreement_between_methods": {"about": "Each is against HSE06. The overlap is 1 − Σ|s − s′|/Σ(|s| + |s′|) over all atoms, and is 1 where their spins are the same. The counts and the mean are over the shells above that have a principal value of 5 MHz or more in HSE06, and the mean is of the changes' sizes, in the principal value whose axis lies nearest to that of HSE06's largest.", "DD-PBE0": {"overlap_of_the_atoms'_spins": 0.97, "shells_with_the_same_sign_of_a": "6 of 6", "same_strongest_shell": true, "mean_change_in_the_largest_principal_value_percent": 8}, "r²SCAN": {"overlap_of_the_atoms'_spins": 0.96, "shells_with_the_same_sign_of_a": "6 of 6", "same_strongest_shell": true, "mean_change_in_the_largest_principal_value_percent": 20}, "PBEsol": {"overlap_of_the_atoms'_spins": 0.91, "shells_with_the_same_sign_of_a": "6 of 6", "same_strongest_shell": true, "mean_change_in_the_largest_principal_value_percent": 21}}, "host_crystal": {"space_group": "P6_3mc", "primitive_cell_Å": ["3.0779 0.0000 0.0000", "-1.5390 2.6655 0.0000", "0.0000 0.0000 10.0772"], "supercell_matrix": [[0, 4, 0], [2, -1, -1], [-5, -2, 0]], "nearest_image_Å": 12.3}, "run_times": ["a rough start in PBEsol or PBEsol+U, an HSE06 relaxation, and the couplings in HSE06 and then in the three other methods, and in PBEsol on a mesh, in VASP (160 atoms): 7,310 s on 16 vCPUs (Intel Xeon)."]}